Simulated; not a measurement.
{"formula": "Co2As2O7", "space_group": "C2/m", "property": "electronic permittivity and Born charges", "method": {"name": "HSE06 perturbation theory, with the ions held, on the structure from r²SCAN+U (U = 2.3 eV on Co), in its magnetic order", "program": "dft", "known_error": "In our tests of HSE06 on 15 magnetic insulators, beside four in which it gave no value or didn't finish, the electronic permittivity was typically 6% from the measured one, and no crystal's mean error was much over 10%, except in two compounds of Eu, whose values were 20 and 51% too high."}, "notes": ["The indices and the reflectance, at normal incidence, hold well below the gap and above the vibrations, and the polarisability is by Clausius and Mossotti's relation. A single permittivity is a mean over directions, and the single index and the reflectance follow from the mean electronic permittivity. The principal indices are listed lowest first, and the birefringence is their spread.", "Tensors have x along a and y in the plane of a and b, and a Born tensor is that of the atom at its site's listed position, with a row for each direction of the field. An element's sites are numbered in the structure's order.", "The structure's stability wasn't tested in HSE06.", "The remaining notes are on the crystal's structure and ground state.", "A real form can lie above another if it is made at high pressure or temperature. DFT can also misrank two forms, as r²SCAN puts rutile above anatase, and hcp Co above bcc.", "In our tests on oxides, the gap in r²SCAN with a U missed measured ones by 0.5 eV on average, and was about as often too wide as too narrow.", "r²SCAN+U can choose the wrong magnetic order, or give one to a crystal that really has none."], "caution": "The crystal's structure or ground state is in some doubt; see the notes after the results.", "values": {"electronic_permittivity": 3.85, "refractive_index": 1.96, "principal_refractive_indices": [1.843, 1.852, 2.172], "birefringence": 0.329, "reflectance_below_the_gap": 0.105, "electronic_polarisability_Å3_per_formula_unit": 15.3, "electronic_permittivity_tensor": [[4.18, 0, 0.63], [0, 3.4, 0], [0.63, 0, 3.96]], "born_charges_e": [{"site": "Co", "mean": 3.69, "tensor": [[5.55, 0, 0.77], [0, 2.47, 0], [2.64, 0, 3.05]]}, {"site": "As", "mean": 4.1, "tensor": [[4.28, 0, 0.58], [0, 3.57, 0], [-0.64, 0, 4.46]]}, {"site": "O1", "mean": -2.32, "tensor": [[-4.59, 0, 0.9], [0, -1.04, 0], [0.61, 0, -1.31]]}, {"site": "O2", "mean": -2.26, "tensor": [[-2.0, 0, -1.56], [0, -1.56, 0], [-0.62, 0, -3.21]]}, {"site": "O3", "mean": -2.19, "tensor": [[-2.77, 0.32, -0.12], [0.12, -1.98, 0.65], [-0.84, 0.87, -1.83]]}]}, "structure": {"cell": {"a": 6.603, "b": 8.509, "c": 4.791, "beta": 102.37}, "sites": [["Co", "4g", 0, 0.3079, 0], ["As", "4i", 0.235, 0, 0.4045], ["O", "2c", 0, 0, 0.5], ["O", "4i", 0.399, 0, 0.726], ["O", "8j", 0.2371, 0.1649, 0.2132]], "relaxed_in": "r²SCAN+U (U = 2.3 eV on Co)", "starting_structure": "a calculated one from the Materials Project"}, "ground_state": {"method": "r²SCAN+U", "program": "dft", "energy_above_hull_meV_per_atom": 22, "magnetic_order": "antiferromagnetic"}, "notes_on_the_results": {"notes": ["The remaining notes are on the crystal's structure and ground state.", "Another structure of this formula, a measured one (COD 2104872) in space group P-1, lies 8 meV per atom below the crystal."]}, "run_times": {"this_property": ["HSE06 single point (22 atoms, 18 k-points, spin-polarised): 2.5 min on 16 vCPUs (AMD EPYC).", "HSE06 DFPT permittivity and Born charges with their ground state (22 atoms, 18 k-points, spin-polarised): 30 min on 32 vCPUs (AMD EPYC).", "Together these used 17 vCPU-hours."]}}